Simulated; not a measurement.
{"formula": "SrIr2Ge2", "space_group": "I4/mmm", "property": "orbital make-up of the electronic states", "method": {"name": "r²SCAN, with Löwdin's projections of the states", "program": "our DFT code", "known_error": "In our tests on 61 crystals, our DFT code and VASP agreed within 0.05 eV on a centre and 1 point on a share nine times in ten, but another choice of orbitals often changes a share by 10 to 60% of itself, and typically moves a centre by 0.1 eV, or by 0.3 for an early metal's d and 0.7 for a metal's p."}, "notes": ["Our DFT code projects the states on free atoms' orbitals, made orthogonal by Löwdin's method, and our own script averages over energy, so counts and shares are approximate.", "A shell's centre is the mean energy of the middle 80% of its filled states, over all its element's atoms, and its marks are the means around their 10% and 90% points. Its count includes its share of the bonds, so a formally empty shell has one too.", "Energies are from the Fermi level, and states are counted down to −12 eV, or −17 for Ge 4s and Ge 4p. A shell may have gaps between its marks, so its centre is a mean and needn't be a level. Weight in a distant band can pull a mark far out, and the centre too.", "Densities of states are of both spins, and are converged to about 5%, except beside narrow peaks and in dips. Those at the Fermi level are averaged over about 0.1 eV, so beside a steep edge they take in its tail.", "The rest of the states lies in shells that aren't named, such as most elements' outer s, or in no orbital, as between the atoms. Most metals' empty p shells aren't projected on, so their neighbours' counts and shares take in part of that weight.", "The empty d shell of Sr is projected on for the shares, and not for the counts.", "The d shell of Sr is wide enough to take in part of the neighbours' states, so its weight at the Fermi level can be too high.", "These states are calculated without spin–orbit coupling, which would split Ir 5d."], "values": {"filled_shells": {"Ir 5d": {"electrons_per_atom": 8.2, "centre_eV": -3.23, "lower_mark_eV": -5.7, "upper_mark_eV": -1.4}, "Ge 4s": {"electrons_per_atom": 1.5, "centre_eV": -9.46, "lower_mark_eV": -11.0, "upper_mark_eV": -3.1}, "Ge 4p": {"electrons_per_atom": 3.0, "centre_eV": -4.05, "lower_mark_eV": -6.5, "upper_mark_eV": -1.3}}, "states_at_the_fermi_level_per_eV_per_atom": 0.23, "mean_states_per_eV_per_atom_in_ranges_from_the_fermi_level": {"−1.5 to 0 eV": 0.37, "−0.3 to 0 eV": 0.23, "0 to 0.3 eV": 0.25, "0 to 1.5 eV": 0.5}, "shares_at_the_fermi_level_percent": {"Ir 5d": 39, "Ge 4p": 27, "Sr 4d": 15, "Ge 4s": 6, "the rest": 13}, "states_at_the_fermi_level_per_eV_per_atom_of_its_element": {"Sr 4d": 0.18, "Ir 5d": 0.23, "Ge 4s": 0.033, "Ge 4p": 0.16}}, "structure": {"cell": {"a": 4.199, "c": 10.795}, "sites": [["Sr", "2a", 0, 0, 0], ["Ir", "4d", 0, 0.5, 0.25], ["Ge", "4e", 0, 0, 0.3687]], "relaxed_in": "r²SCAN", "starting_structure": "a calculated one from the Materials Project"}, "ground_state": {"method": "r²SCAN", "program": "our DFT code", "energy_above_hull_meV_per_atom": 0, "magnetic_order": "none"}, "notes_on_the_results": {"notes": ["Within 1.5 eV of the Fermi level the density of states, per eV and atom and averaged over about 0.1 eV, is highest (0.99) at +1.10 eV. Within 1.5 eV of the Fermi level it is lowest (0.23) at the Fermi level."]}, "run_times": {"this_property": ["Our DFT code, r²SCAN single point with density of states, 2 runs (5 atoms, 9×9×9 k-mesh, 17×17×17 k-mesh for the density of states): 23 to 35 s each on 4 vCPUs.", "Of these, the runs added for the analysis of the shells used 92 vCPU-seconds.", "Of these, the runs added for the analysis of the Fermi level used 2.3 vCPU-minutes."]}}